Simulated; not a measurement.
{"formula": "Cu2(OH)3Cl", "space_group": "P2_1/c", "property": "effective masses", "method": {"name": "r²SCAN without spin–orbit coupling or phonons, as the bare bands' conductivity masses, averaged over each edge's carriers at 300 K", "program": "The DFT code and BoltzTraP2 26.3.1"}, "notes": ["A carrier's mass is the harmonic mean over directions.", "The distance to the next band is the least at one k-point, among the states within 0.1 eV of the edge.", "The moments are held in their order, which a real crystal may have lost at 300 K. Another order, even of nearly the same energy, can halve or double a heavy mass.", "Values are capped at 50 mₑ. A heavier mass is only rough, and the interpolation's noise can make it far too light.", "Coordinates of k are in the reciprocal axes of the conventional cell.", "The remaining notes are on the crystal's structure and ground state.", "r²SCAN can choose the wrong magnetic order, or give one to a crystal that really has none."], "caution": "Some of these results are doubtful; see the notes after them.", "values": {"electron_mass_mₑ": 25, "electron_masses_by_direction_mₑ": {"at 22° from the normal to the bc plane": 18, "along b": 27, "along [10−1]": 33}, "electron_density_of_states_mass_mₑ": 17, "effective_density_of_conduction_states_at_300_K_per_cm3": 1.8e+21, "conduction_bottom_at": "near k = (0.42, 0.18, −0.39)", "distance_to_the_next_conduction_band_of_its_spin_eV": 0.0, "hole_mass_mₑ": 5.9, "hole_masses_by_direction_mₑ": {"along a": 2.1, "normal to the ab plane": "over 50", "along b": "over 50"}, "hole_density_of_states_mass_mₑ": 9.6, "effective_density_of_valence_states_at_300_K_per_cm3": 7.5e+20, "valence_top_at": "near k = (0, 0.34, 0.19)", "distance_to_the_next_valence_band_of_its_spin_eV": 0.17}, "structure": {"cell": {"a": 6.155, "b": 6.86, "c": 10.025, "beta": 116.94}, "sites": [["Cu", "2a", 0, 0, 0], ["Cu", "2b", 0.5, 0, 0], ["Cu", "4e", 0.0095, 0.2315, 0.2523], ["O", "4e", 0.1414, 0.5222, 0.7239], ["O", "4e", 0.2175, 0.6743, 0.46], ["O", "4e", 0.2658, 0.2104, 0.9478], ["H", "4e", 0.2665, 0.7124, 0.0272], ["H", "4e", 0.3046, 0.185, 0.5207], ["H", "4e", 0.3199, 0.5232, 0.7695], ["Cl", "4e", 0.3115, 0.5083, 0.1877]], "relaxed_in": "r²SCAN", "starting_structure": "a measured one from the Crystallography Open Database"}, "ground_state": {"method": "r²SCAN", "program": "dft", "energy_above_hull_meV_per_atom": 0, "magnetic_order": "antiferromagnetic"}, "notes_on_the_results": {"notes": ["The conduction band comes within 0.02 eV of its bottom at a point near k = (0.44, 0.17, −0.38) too.", "The valence band comes within 0.02 eV of its top at a point near k = (0, 0.38, 0.25) too.", "Holes, whose edge lies at a point near k = (0, 0.34, 0.19): 2.08 mₑ along a, 59 normal to the ab plane and 110 along b, with a harmonic mean of 5.91. Their band comes within 0.02 eV of that edge at a point near k = (0, 0.38, 0.25). Their density-of-states mass, with all bands and valleys, is 9.62 mₑ. At the edge's own wavevector, the next band of its spin lies 0.34 eV lower. Among the states within 0.1 eV of the edge, that vertical distance falls to about 0.17 eV.", "HSE06 puts the conduction bottom at zone-boundary point k = (0.5, 0.5, −0.5), so the electrons' masses may differ from these.", "HSE06 puts the valence top at zone-boundary point k = (0, 0.5, 0.5), so the holes' masses may differ from these.", "The gap of these bands, 1.20 eV, is well under HSE06's, 3.84, but HSE06 can overstate the gaps of such compounds, so either may be the nearer.", "The remaining notes are on the crystal's structure and ground state.", "Without a U, the gap in r²SCAN of a compound with moments on an open d shell can be several times too narrow."], "on_the_method": {"known_error": "We have no test on magnets or on bands as narrow as its electrons' and holes', whose masses depend strongly on the functional, and whose real carriers often hop as small polarons."}}, "run_times": {"this_property": ["r²SCAN single point with band energies, 6 runs (36 atoms, 96 k-points, spin-polarised): from 20 s (bands at 2 k-points) to 2.3 min (bands at 320 k-points) on 16 vCPUs, summing to 6.5 min.", "BoltzTraP2, band interpolation and Boltzmann transport (36 atoms, 18 bands, 389 irreducible k-points): 10 s on 4 vCPUs (Intel Xeon).", "Together these used 1.7 vCPU-hours."]}}